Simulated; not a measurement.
{"formula": "Na8Ga2O7", "space_group": "P2_1/c", "property": "point defect", "of": {"defect": "Mg on Ga's site", "site": ["Ga", "4e", 0.1927, 0.7158, 0.154]}, "method": {"name": "r²SCAN supercell at one k-point, searched from several starting structures in PBEsol, relaxed in VASP, given its energies by single points in our DFT code, corrected for its size, and set against HSE06's band edges", "program": "VASP 6.6.1 for the supercells' structures, with our DFT code for their energies, our DFT code for the band edges and the permittivity, and pydefect 0.10.1 for the correction", "known_error": "Twenty-four acceptors' levels were 0.26 eV from measured ones on average, and mostly too deep, and localised holes were up to 0.8 eV too deep; formation energies were 0.5 eV off for Schottky and Frenkel pairs, nearly all in halides, and a like calculation of neutral oxygen vacancies was 0.8 eV off. All those tests but the oxygen vacancies' had VASP's energies for the supercells, and not our DFT code's. The cells weren't relaxed again in our DFT code, which would usually change the energies only slightly. A capture's relaxation and emission peak are more sensitive to that."}, "notes": ["The remaining notes are on the crystal's structure and ground state.", "The gap in r²SCAN is typically 20 to 30% too narrow, by our tests."], "caution": "Some of these results are doubtful; see the notes after them.", "structure": {"cell": {"a": 8.611, "b": 10.914, "c": 9.969, "beta": 107.69}, "sites": [["Na", "4e", -0.0002, 0.2321, 0.1277], ["Na", "4e", 0.0687, 0.0281, 0.6434], ["Na", "4e", 0.1596, 0.5039, 0.4828], ["Na", "4e", 0.2132, 0.2502, 0.9294], ["Na", "4e", 0.2435, 0.5539, 0.7904], ["Na", "4e", 0.3824, 0.026, 0.5781], ["Na", "4e", 0.3946, 0.7402, 0.4679], ["Na", "4e", 0.4139, 0.0381, 0.8566], ["Ga", "4e", 0.1927, 0.7158, 0.154], ["Ga", "4e", 0.4068, 0.2026, 0.226], ["O", "4e", 0.0446, 0.6526, 0.6073], ["O", "4e", 0.1729, 0.616, 0.9976], ["O", "4e", 0.1784, 0.6184, 0.3013], ["O", "4e", 0.2503, 0.1757, 0.6834], ["O", "4e", 0.3979, 0.1115, 0.379], ["O", "4e", 0.394, 0.1106, 0.0675], ["O", "4e", 0.3971, 0.7021, 0.7175]], "relaxed_in": "r²SCAN", "starting_structure": "a measured one from the Crystallography Open Database"}, "values": {"host_band_gap_eV": 3.98, "stable_charges": [0, -1], "further_charges_may_be_stable": true, "transition_levels": [{"charges": "0/-1", "above_valence_band_eV": 1.92, "below_conduction_band_eV": 2.06, "kind": "hole localised at the defect"}], "formation_energy_with_fermi_level_at_valence_band_top_eV": {"+1": null, "0": 0.58, "-1": 2.51}, "formation_energy_with_fermi_level_in_mid_gap_eV": 0.52, "growth_for_these_energies": {"favours_the_defect": "most", "chemical_potentials_from_elements_at_0_K_eV": {"Mg": -4.85, "Ga": -5.12}, "in_equilibrium_with": ["O₂ gas at 1000 K and 1 bar", "solid Na₅GaO₄ from the Materials Project", "solid MgO from the Materials Project"]}, "unpaired_electrons": {"0": 1, "-1": 0}, "capture_of_a_carrier": {"charge_before": 0, "captures": "electron", "zero_phonon_line_eV": 2.06, "relaxation_energy_eV": 0.97, "mean_phonon_energy_meV": 48, "huang_rhys_factor": 20.2, "classical_barrier_to_nonradiative_capture_eV": 0.3, "emission_peak_if_radiative_eV": 1.08, "emission_width_at_300_K_eV": 0.6}}, "ground_state": {"method": "r²SCAN", "program": "our DFT code", "energy_above_hull_meV_per_atom": 0, "magnetic_order": "none"}, "notes_on_the_results": {"notes": ["Charges from +1 to −1 were calculated, in a supercell of 68 atoms whose images lie 8.6 Å apart. There, at one mean-value k-point, away from Γ, VASP relaxed 13 defect structures with PBEsol, and then, with r²SCAN, the best at each charge that the defect held. A relaxation stops, often at its first step in the second functional, once it is predicted to gain under 4 meV more in the first or 8 meV in the second, and that gain is counted. One that runs out of steps may have up to 50 meV left. The size correction (after Kumagai and Oba) uses a static permittivity of 7.4 to 9.9 by axis. Of two sites it is on the one that is lowest at a charge of −1, by 0.28 eV in PBEsol. Its other charges were started only there, and on another site its levels may differ.", "Aligned by the mean electrostatic potential, HSE06's valence-band top lies 0.76 eV below r²SCAN's, and its conduction-band bottom 0.22 eV above r²SCAN's, whose gap is 3.00 eV with the supercell's settings. Unless it is said below, a deep level stays put while those edges move, so its depth changes by that edge's shift.", "The formation energies and levels are from single points in our DFT code with r²SCAN, at the same k-point, on the structures that VASP relaxed: the perfect cell's and the defect's at charges of +1, 0 and −1, and also as the trapped hole distorts it. The elements' energies are our DFT code's too, as the chemical potentials are. The structures, the spins, the orbitals that decide which states count and the relaxation that follows a capture are VASP's. So are r²SCAN's own gap and band edges above, and the energy by which the perfect crystal traps a carrier, which therefore compares only roughly with the energies here.", "At the level (0/−1) the hole is localised on a pair of O that were 3.16 Å apart. Its energy is taken from the orbital that it empties, in the distorted cell with that orbital filled, since r²SCAN would spread it out, and moves with the valence-band top from r²SCAN to HSE06. It isn't known whether the defect can turn positive, since no starting structure put a second hole into the first one's distortion.", "At a charge of −1, it has 4 O at 1.94 to 2.02 Å, where Ga had 4 O at 1.85 to 1.90 Å. At a charge of 0 the defect has the localised hole. It is shared by two O, which close from 3.16 to 2.91 Å and hold 64% and 28% of its orbital.", "At a charge of +1 it or the atoms near it can rearrange, but the best such structure that was found didn't come out stable: it has 4 O at 1.89 to 1.96 Å, where Ga had 4 O at 1.85 to 1.90 Å, and lies 0.5 Å off the site, and one O atom has moved 1.1 Å off its site, and two O have formed a bond of 1.54 Å.", "At a charge of 0 the defect can capture an electron from the conduction-band bottom, which frees 2.06 eV. The atoms then move, by 2.1 amu^½ Å in mass-weighted distance, and give 0.97 eV to phonons, so the emission peaks at 1.08 eV. Of that relaxation, 0.44 eV is the correction for the cell's size, mostly for the ions' polarisation beyond it. The motion and its forces are only those within the cell. By the forces that set off that motion, the phonons' mean energy is 48 meV, and so the Huang–Rhys factor is 20. That makes the band 0.51 eV wide at half its height in the cold, and 0.60 eV at 300 K. The two states' parabolas cross 0.30 eV up, which is the classical barrier to capture without light. Any error in HSE06's gap passes into these energies. Stiff modes rule the phonons' mean energy, so the Huang–Rhys factor is a lower bound. In our tests in GaN, this method's emission peaks were 0.15 to 0.9 eV too low.", "By this method a hole also traps itself in the perfect crystal, by 0.78 eV, so no more than the rest of its depth binds it to the defect.", "O₂ is taken as no richer than at 1000 K and 1 bar, and all else is at 0 K. With the Fermi level less than 1.47 eV below the conduction-band bottom its energy is below zero, so it would form until it had pushed the Fermi level back.", "Only the nearest neighbours are listed, so longer bonds may be left out. HSE06 often makes so wide a gap too narrow, by a few tenths of an eV or, in the widest, by over 2 eV, so levels may lie further from one edge or both than is given, and one just inside the true gap may be missed. The edges' error also passes into the formation energies of charged states, and of those with a shallow or localised carrier.", "With two or more holes, this defect may have a lower structure than the search found, since two O atoms can then bond, and not every pair was tried. So the values that this is likeliest to change aren't given, and the others are for the structures that were found."]}, "run_times": {"this_property": ["Our DFT code, r²SCAN single point (68 atoms, 12 k-points): 8 s on 16 vCPUs (AMD EPYC).", "Our DFT code, HSE06 single point with band energies (68 atoms, 12 k-points, bands at 1 k-point): 4.1 min on 32 vCPUs (AMD EPYC).", "Our DFT code, r²SCAN single point with band energies (68 atoms, 24 k-points, bands at 4 k-points): 17 s on 16 vCPUs (AMD EPYC).", "Our DFT code, r²SCAN DFPT Γ-point phonons, permittivity and Born charges with their ground state (68 atoms, 12 k-points, further k-points of its own for the field's response): 6.3 min on 16 vCPUs (AMD EPYC).", "pydefect, finite-size charge corrections, 21 runs: 1 to 4 s each on 4 vCPUs (AMD EPYC), summing to 45 s.", "Our DFT code, r²SCAN single point, 5 runs (68 atoms, 1 k-point): from 19 s (charged cell) to 1.7 min (spin-polarised) on 4 vCPUs (Intel Xeon), summing to 3.9 min.", "Our DFT code, r²SCAN single point with band energies (68 atoms, 24 k-points, bands at 11 k-points): 3.1 min on 4 vCPUs (Intel Xeon).", "Its runs, timed or not, include those on the perfect crystal, and any on an element, but not those behind its hull of competing phases."]}}